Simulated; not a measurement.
{"material": "amorphous Al₇₄Sr₂₆ oxide", "nominal_atomic_percent": {"Al": 31.22, "O": 57.81, "Sr": 10.97}, "how_its_cells_were_made": "The learned potential PET-MAD-S 1.6 cooled 6 melts of about 100 atoms (starting temperature 3400 to 4000 K) at 75 to 89 K/ps, with its pressure corrected to DFT's, to 45% of their starting temperature, and then to 300 K in a few ps. VASP, in r²SCAN+rVV10 without spin, then relaxed each glass's atoms and volume at 0 K. Springs kept the hot anions from pairing. So fast a quench leaves more disorder than a real glass has, and the composition may really crystallise or unmix.", "cell": "Number 3 of 6. One cell's values scatter about the glass's.", "atoms_in_the_cell": {"Al": 30, "O": 56, "Sr": 11}, "structure": {"method": "A learned potential's quench, last relaxed in r²SCAN+rVV10 by our DFT code.", "cubic_cell_side_angstrom": 10.836, "positions_angstrom": {"Al": [[9.79, 7.75, 4.15], [4.37, 10.37, 8.09], [6.56, 3.26, 3.3], [9.71, 9.76, 6.12], [5.56, 10.09, 5.41], [7.05, 3.66, 9.63], [1.32, 0.08, 7.69], [9.03, 3.85, 1.01], [10.35, 10.27, 2.55], [9.0, 1.45, 4.23], [3.77, 7.62, 8.86], [4.45, 2.06, 9.87], [1.17, 1.79, 3.39], [9.19, 6.2, 9.74], [3.98, 7.42, 5.84], [3.49, 1.44, 5.95], [2.09, 6.79, 3.44], [10.11, 2.06, 6.87], [8.14, 1.23, 0.36], [7.17, 10.43, 2.8], [7.11, 7.46, 2.48], [5.05, 0.98, 1.84], [9.63, 10.75, 8.97], [8.38, 4.72, 7.02], [6.33, 6.02, 4.88], [1.2, 4.46, 1.6], [8.91, 8.9, 0.5], [4.65, 8.43, 3.03], [1.47, 5.5, 9.64], [2.11, 3.12, 7.76]], "O": [[1.78, 3.0, 2.35], [3.11, 6.36, 4.78], [9.32, 8.03, 5.83], [2.99, 0.11, 7.11], [0.59, 10.58, 9.28], [0.99, 1.83, 7.21], [2.37, 5.58, 2.24], [0.6, 9.75, 6.6], [10.37, 9.44, 4.08], [1.0, 0.32, 2.42], [3.37, 3.12, 6.49], [7.06, 10.14, 4.52], [5.11, 2.39, 2.84], [5.5, 7.48, 1.57], [7.83, 5.58, 5.61], [10.43, 9.06, 1.29], [1.68, 4.8, 8.03], [8.37, 4.69, 10.37], [9.56, 2.21, 0.69], [9.66, 3.67, 6.46], [0.48, 6.83, 4.18], [8.34, 7.63, 10.32], [5.35, 6.97, 9.21], [3.75, 9.31, 9.39], [7.28, 2.01, 9.94], [6.79, 0.74, 1.43], [7.65, 2.5, 4.44], [3.02, 7.59, 7.29], [2.42, 1.38, 4.57], [1.62, 4.22, 10.78], [9.43, 1.52, 8.36], [5.74, 4.68, 3.96], [10.34, 4.75, 1.73], [7.65, 9.01, 1.77], [3.99, 1.2, 0.5], [5.08, 0.92, 5.65], [5.63, 9.58, 7.13], [8.87, 0.35, 2.82], [0.08, 6.54, 9.81], [5.27, 3.71, 9.98], [5.15, 10.11, 2.53], [6.09, 7.49, 3.91], [10.49, 2.33, 4.03], [8.7, 10.47, 10.49], [5.17, 0.89, 8.78], [9.0, 6.02, 8.02], [7.67, 3.89, 2.1], [8.88, 9.76, 7.75], [5.41, 6.53, 6.28], [7.05, 3.92, 7.88], [9.4, 0.72, 5.81], [8.65, 6.93, 3.1], [2.85, 8.23, 2.68], [2.88, 2.4, 9.13], [2.75, 6.7, 9.97], [4.26, 8.94, 4.87]], "Sr": [[3.48, 3.9, 4.01], [7.09, 1.3, 7.32], [4.73, 4.82, 7.79], [5.94, 9.09, 10.63], [1.32, 1.74, 0.13], [9.43, 4.59, 4.01], [7.38, 7.79, 7.42], [1.7, 8.69, 0.22], [0.47, 6.9, 6.97], [4.42, 5.54, 0.6], [1.97, 9.82, 4.52]]}}, "density": {"method": "The volume that VASP's r²SCAN+rVV10 gave after the learned potential's quench.", "known_error": "It was 4% from the measured density (root mean square) in 45 oxide glasses and dense films.", "g_per_cm3": 3.48}, "thermal_conductivity": {"method": "Calculated by the harmonic theory of Allen and Feldman, in r²SCAN+rVV10 without spin, by our plane-wave PAW DFT code. That relaxed the cell's atoms again at its volume, to 0.003 eV/Å, and found its force constants by perturbation theory, at 500 eV and Γ. They were interpolated to 4×4×4 wavevectors, with the long-ranged forces of the Born charges. A mode's diffusivity sums its couplings to the others by the heat flux, and we gave that sum's delta function a Gaussian's standard deviation of 1.3 meV, which is four spacings of the lower half of the modes. The modes have Bose–Einstein statistics, and the structure is frozen at every temperature. Anharmonicity, the long free paths of sound waves, any electrons' heat and a film's interfaces are left out.", "known_error": "It usually reads low, and it failed its check on films. For about 55 bulk oxide glasses at room temperature, it gave a median 0.8 of the measured value, and 0.65 to 1.1 for eight in ten. About a quarter of those were measured as diffusivities, which we multiplied by our own heat capacities. For 19 oxide and nitride films the median was 0.8 too, but that range was 0.5 to 1.6, and it predicted the changes between one laboratory's films no better than assuming none. In–Zn and In–Ga–Zn oxides read 0.45 to 0.75, and no oxide of Hf or Zr could be checked. Other temperatures are nearly unchecked, and the cold values can be much lower still, as Si₃N₄'s was at 100 K.", "at_300_k_w_per_m_k": 0.938, "along_x_y_and_z_at_300_k_w_per_m_k": [0.957, 0.929, 0.928], "by_temperature_w_per_m_k": {"100 K": 0.443, "150 K": 0.634, "200 K": 0.77, "250 K": 0.867, "300 K": 0.938, "400 K": 1.03, "500 K": 1.08, "600 K": 1.12}}, "dielectric_response": {"method": "Perturbation theory in r²SCAN+rVV10 by our DFT code, on a shifted 2×2×2 mesh, with the ions' part from the harmonic modes at Γ. One soft mode can dominate that part in a cell.", "known_error": "These weren't themselves checked against measurements. In 356 oxide cells both constants were a median 2% above those of a method in VASP, whose static constant erred by about 25% against measured oxides. That one was 1.6 to 1.8 times too high for five of nine films with much La or Zr, and only 0.4 to 0.6 of the four highest measured constants, those of Nb₂O₅, SrTa₂O₆, LaLuO₃ and a bismuth borate.", "electronic_dielectric_constant": 2.81, "static_dielectric_constant": 10.4, "mean_born_charges_e": {"Al": 2.55, "O": -1.85, "Sr": 2.45}}, "run_times": ["r²SCAN+rVV10 relaxation, perturbation theory with a field and Allen–Feldman sums in our DFT code (97 atoms): 391 s on 16 vCPUs (AMD EPYC)."]}